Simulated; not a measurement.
{"formula": "FeRu6P4", "space_group": "P-6m2", "property": "magnetocrystalline anisotropy and orbital moments", "method": {"name": "r²SCAN with spin–orbit coupling, in the projected form, by second variation, summed by tetrahedra", "program": "dft", "known_error": "On 20 ferromagnetic metals in our tests, given their measured structures and orders, it had the measured easy direction for 16 and the anisotropy constant within a factor of two for 10, but another order can reverse its sign. r²SCAN has no unique form for spins that can tilt. On 60 random magnets with small cells, in the DFT code but with smearing, older PAW data and coarser k-meshes, the spin–orbit part in its multicollinear form, which we trust less, differed from the projected form's by a median of 21%, and had the other sign for 6. In the projected form, second variation came within 10% of self-consistent runs for 56 of the 58 of those that had both."}, "notes": ["These values belong to the calculated collinear order, which may well not be the real one, and another order would have others.", "The anisotropy is for 0 K, and includes the dipolar energy. We haven't tested the orbital moments against measurements.", "An element's sites are numbered as they come in the structure.", "The remaining notes are on the crystal's structure and ground state.", "r²SCAN puts the magnetic metals Cr, Fe and Co too low in energy beside many of their compounds, so one that has been made can seem unstable, most of all where that element is among its competing phases.", "r²SCAN can give a metal moments that are too large, or that the real one lacks, and can choose the wrong order."], "caution": "The crystal's structure or ground state is in some doubt; see the notes after the results.", "values": {"anisotropy_constant_MJ_per_m3": -0.6, "anisotropy_energy_meV_per_magnetic_atom": -0.55, "easy_plane_at_right_angles_to": "c", "direction_is_clear_of_the_k_point_error": true, "orbital_moments_μB": {"spins along c": {"Fe": 0.047}, "spins along a": {"Fe": 0.068}}}, "structure": {"cell": {"a": 6.913, "c": 3.561}, "sites": [["Fe", "1a", 0, 0, 0], ["Ru", "3j", 0.5357, 0.4643, 0], ["Ru", "3k", 0.191, 0.809, 0.5], ["P", "1c", "1/3", "2/3", 0], ["P", "3k", 0.8123, 0.1877, 0.5]], "relaxed_in": "r²SCAN", "starting_structure": "a calculated one from the Alexandria database"}, "ground_state": {"method": "r²SCAN", "program": "dft", "energy_above_hull_meV_per_atom": 64, "magnetic_order": "antiferromagnetic", "kind_of_order_is_decided_in_this_method": false}, "notes_on_the_results": {"notes": ["In the calculated order, spins are opposed in all of the Fe–Fe pairs at 3.56 Å. The real crystal's pattern can be another.", "Spin–orbit coupling is added to the collinear state by second variation. In r²SCAN the spin moments within atomic spheres are Fe ±3.50, Ru1 ±0.04 μB.", "The spins lie in the plane at right angles to c. Along c they cost 0.55 meV per magnetic atom more, so K = −0.60 MJ/m³, to within about 0.02 from the k-points and how they are summed.", "In meV per magnetic atom, the energy along a less that along c is made of −0.48 from spin–orbit coupling in second variation with smearing, −0.03 from removing the smearing and −0.04 from the dipolar fields between the atoms (without a sample's shape). Half the change in each element's spin–orbit energy is Fe −0.40, Ru −0.08, P +0.00. That splits what two elements cause together equally between them, and would add up to the first part if second order were exact.", "Orbital moments are means over a site's atoms, projected on orthogonalised (Löwdin) atomic orbitals, in second variation, and positive where parallel to the atom's spin.", "The dipolar part is summed over the spin density of the run without spin–orbit coupling. It leaves out each atom's field on itself, taking an atom to be all the points that lie nearest to it.", "In its projected form, r²SCAN sees the spin density only along the direction that is being tested, so a tilt of the spins away from that direction has no exchange field.", "The finest k-mesh has 1,728 points. The directions' energies are summed on it by tetrahedra, which have no smearing but converge more slowly with the k-mesh. The density, the spin and orbital moments and the elements' shares have a Gaussian smearing of 0.1 eV. The PAW data and the cutoff, of 561 eV, are the defaults of the DFT code.", "The remaining notes are on the crystal's structure and ground state.", "The magnetic order is undecided, since the lowest states are too close to rank with confidence."]}, "run_times": {"this_property": ["r²SCAN single point (22 atoms, 6×6×6 k-mesh, spin-polarised): 34 s on 8 vCPUs (Intel Xeon).", "NumPy and SciPy, dipolar sum over the spin density: 9 s on 8 vCPUs (Intel Xeon).", "r²SCAN single point with force-theorem magnetic anisotropy, continued from the converged state (22 atoms, 6×6×6 k-mesh, 12×12×12 k-mesh for the non-self-consistent bands, spin-polarised): 7.6 min on 8 vCPUs (Intel Xeon).", "Together these used 66 vCPU-minutes."]}}